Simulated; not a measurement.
{"formula": "LiTaO3", "space_group": "P2_13", "property": "effective masses", "method": {"name": "r²SCAN without spin–orbit coupling or phonons, as the bare bands' conductivity masses, averaged over each edge's carriers at 300 K", "program": "The DFT code and BoltzTraP2 26.3.1"}, "notes": ["The distance to the next band is the least at one k-point, among the states within 0.1 eV of the edge.", "Spin–orbit coupling on its heavy atoms can change the masses markedly.", "Coordinates of k are in the reciprocal axes of the conventional cell.", "The remaining notes are on the crystal's structure and ground state.", "In a wide-gap oxide of Ti, V, Nb, Ta, Mo or W, the gap in r²SCAN is typically 0 to 15% below the measured edge of absorption, by our tests."], "caution": "Some of these results are doubtful; see the notes after them.", "structure": {"cell": {"a": 5.975}, "sites": [["Li", "4a", 0.3757, 0.3757, 0.3757], ["Ta", "4a", 0.084, 0.084, 0.084], ["O", "12b", 0.0061, 0.2781, 0.3512]], "relaxed_in": "r²SCAN", "starting_structure": "a calculated one from the Alexandria database"}, "values": {"electron_mass_mₑ": 3.1, "electron_density_of_states_mass_mₑ": 7.1, "effective_density_of_conduction_states_at_300_K_per_cm3": 4.7e+20, "conduction_bottom_at": "near k = (0.18, 0, 0)", "distance_to_the_next_conduction_band_eV": 0.0, "hole_mass_mₑ": 3.5, "hole_density_of_states_mass_mₑ": 14, "effective_density_of_valence_states_at_300_K_per_cm3": 1.3e+21, "valence_top_at": "near k = (0.36, 0, 0.35)", "distance_to_the_next_valence_band_eV": 0.0}, "ground_state": {"method": "r²SCAN", "program": "dft", "energy_above_hull_meV_per_atom": 48, "magnetic_order": "none"}, "notes_on_the_results": {"notes": ["The remaining notes are on the crystal's structure and ground state.", "The crystal lies 48 meV per atom above another structure of this formula, a measured one (COD 2101846) in space group R3c."], "on_the_method": {"known_error": "We have no test on bands as narrow as its electrons' and holes', whose masses depend strongly on the functional, and whose real carriers often hop as small polarons."}}, "run_times": {"this_property": ["r²SCAN single point with band energies, 2 runs (20 atoms, 54 k-points): 6 s (bands at 1 k-point) and 12 s (bands at 22 k-points) on 4 vCPUs (AMD EPYC).", "r²SCAN single point with band energies, 5 runs (20 atoms, 54 k-points): from 12 s (bands at 96 k-points) to 29 s (bands at 320 k-points) on 16 vCPUs (AMD EPYC), summing to 96 s.", "BoltzTraP2, band interpolation and Boltzmann transport (20 atoms, 13 bands, 466 irreducible k-points): 15 s on 4 vCPUs (Intel Xeon).", "Together these used 28 vCPU-minutes."]}}